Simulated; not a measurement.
{"formula": "SiC", "space_group": "P3m1", "property": "Seebeck coefficient against doping and temperature", "of": {"carriers": "electrons"}, "method": {"name": "Boltzmann equation at a constant relaxation time, on r²SCAN's bands with spin–orbit coupling", "program": "The DFT code and BoltzTraP2 26.3.1", "known_error": "In our only tests with gaps over 1 eV in r²SCAN, on three oxides and TiCoSb, whose gaps reach 2.2 eV, it fell short of all 14 measured coefficients, typically by a third. Our checks add no k-points between the lines that a note describes, so a value can occasionally be off by several times what they show, above all where many bands cross near an edge, as in a supercell."}, "notes": ["Each mass is that of one parabolic band with as many electrons and the same conductivity or Seebeck coefficient.", "While one sign of carrier conducts, the coefficient depends on how the relaxation time changes with energy, and not on its length. The second set of values has scattering in proportion to the density of states, which in doped crystals missed measurements by more, nearly always falling short, and sometimes had the wrong sign.", "Doping only moves the Fermi level in the static crystal's bands, which is crude at 10²¹ per cm³. Phonon drag and polarons are left out, and whether the crystal can be so doped or so heated isn't calculated.", "The remaining notes are on the crystal's structure and ground state.", "The gap in r²SCAN is typically 20 to 30% too narrow, by our tests."], "caution": "Some of these results are doubtful; see the notes after them.", "values": {"net_doping_per_cm3": [1e+18, 1e+19, 1e+20, 1e+21], "seebeck_coefficient_microvolt_per_K": {"300 K": [-482, -285, -109, -33], "600 K": [-569, -372, -186, -63], "900 K": [-627, -429, -238, -89]}, "seebeck_coefficient_with_scattering_by_density_of_states_microvolt_per_K": {"300 K": [-465, -266, -71, -12], "600 K": [-526, -328, -138, -33], "900 K": [-572, -374, -183, -54]}, "seebeck_coefficient_by_axis_microvolt_per_K": {"a": {"300 K": [-482, -285, -109, -33], "600 K": [-570, -372, -186, -63], "900 K": [-627, -429, -238, -89]}, "c": {"300 K": [-378, -180, -32, null], "600 K": [-455, -257, null, null], "900 K": [null, null, null, null]}}, "conductivity_over_relaxation_time_1e18_per_ohm_m_s": {"300 K": [0.056, 0.56, 5.5, 50], "600 K": [0.055, 0.55, 5.4, 50], "900 K": [0.053, 0.53, 5.3, 49]}, "conductivity_over_relaxation_time_by_axis_1e18_per_ohm_m_s": {"a": {"300 K": [0.084, 0.83, 8.2, 75], "600 K": [0.082, 0.82, 8.1, 75], "900 K": [0.08, 0.8, 7.9, 74]}, "c": {"300 K": [0.00055, 0.0047, 0.015, null], "600 K": [0.00023, 0.0021, 0.012, null], "900 K": [null, null, null, null]}}, "fermi_level_above_the_conduction_band_bottom_eV": {"300 K": [-0.09, -0.02, 0.07, 0.36], "600 K": [-0.22, -0.1, 0.05, 0.35], "900 K": [-0.38, -0.2, 0.0, 0.34]}, "conductivity_mass_in_electron_masses": {"300 K": [0.5, 0.5, 0.51, 0.56], "600 K": [0.52, 0.52, 0.52, 0.56], "900 K": [0.53, 0.53, 0.53, 0.57]}, "seebeck_mass_in_electron_masses": {"300 K": [0.91, 0.9, 0.86, 1.1], "600 K": [0.9, 0.9, 0.91, 1.1], "900 K": [0.94, 0.94, 0.95, 1.0]}, "highest_power_factor_over_relaxation_time_1e10_W_per_m_K2_s": {"300 K": 6.7, "600 K": 21, "900 K": 41}, "doping_at_that_power_factor_per_cm3": {"300 K": 2e+20, "600 K": 3e+20, "900 K": 6e+20}, "seebeck_coefficient_at_that_power_factor_microvolt_per_K": {"300 K": -82, "600 K": -116, "900 K": -117}, "with_a_coefficient_of_at_least_100_microvolt_per_K": {"highest_power_factor_over_relaxation_time_1e10_W_per_m_K2_s": {"300 K": null}, "doping_at_that_power_factor_per_cm3": {"300 K": null}, "seebeck_coefficient_at_that_power_factor_microvolt_per_K": {"300 K": null}}, "gap_of_these_bands_eV": 2.17}, "structure": {"cell": {"a": 3.079, "c": 35.243}, "sites": [["Si", "1a", 0, 0, 0], ["Si", "1a", 0, 0, 0.143], ["Si", "1a", 0, 0, 0.3572], ["Si", "1a", 0, 0, 0.5714], ["Si", "1a", 0, 0, 0.7143], ["Si", "1b", "1/3", "2/3", 0.0715], ["Si", "1b", "1/3", "2/3", 0.2857], ["Si", "1b", "1/3", "2/3", 0.4286], ["Si", "1b", "1/3", "2/3", 0.6429], ["Si", "1b", "1/3", "2/3", 0.8572], ["Si", "1c", "2/3", "1/3", 0.2143], ["Si", "1c", "2/3", "1/3", 0.5], ["Si", "1c", "2/3", "1/3", 0.7857], ["Si", "1c", "2/3", "1/3", 0.9286], ["C", "1a", 0, 0, 0.0536], ["C", "1a", 0, 0, 0.1965], ["C", "1a", 0, 0, 0.4109], ["C", "1a", 0, 0, 0.6249], ["C", "1a", 0, 0, 0.7679], ["C", "1b", "1/3", "2/3", 0.1252], ["C", "1b", "1/3", "2/3", 0.3392], ["C", "1b", "1/3", "2/3", 0.4822], ["C", "1b", "1/3", "2/3", 0.6966], ["C", "1b", "1/3", "2/3", 0.9109], ["C", "1c", "2/3", "1/3", 0.2679], ["C", "1c", "2/3", "1/3", 0.5536], ["C", "1c", "2/3", "1/3", 0.8392], ["C", "1c", "2/3", "1/3", 0.9822]], "relaxed_in": "r²SCAN", "starting_structure": "a measured one from the Crystallography Open Database"}, "ground_state": {"method": "r²SCAN", "program": "dft", "energy_above_hull_meV_per_atom": 0, "magnetic_order": "none"}, "notes_on_the_results": {"notes": ["The bands have a gap of 2.17 eV, against a gap of 2.17 eV without spin–orbit coupling.", "The sums count the calculated bands' states within 1.2 eV of the band edges, with BoltzTraP2's limit on the Fermi function's argument (fd._FD_XMAX) set to 60. For the second set, our script finds the mean squared velocity at each energy in bins of 0.005 meV, on up to eight randomly shifted k-meshes.", "BoltzTraP2 interpolated the bands from 390 k-points that symmetry leaves distinct, and misses further points near the edges by about 4 meV. The crystal's lattice planes lie up to 35.2 Å apart, so each k-point near a band edge was put on a line of 16 across the zone, at right angles to those planes. As a check, the sums were repeated with lines of half as many, and with a Fourier series that is smoother from one line to the next, each time with other random shifts. That changes the given tables of Seebeck coefficients and conductivities by 5% or less, with a coefficient's size taken as at least 86 μV/K and at most 500. Any that it changes by over 5%, or doesn't give, is null, as is an axis's coefficient wherever its conductivity is. So is any mass or power factor that rests on one, or itself changes by over 10%, or whose best doping isn't settled.", "The values without an axis are for grains of all orientations side by side. It can conduct under 5% as well along c as it does at best, so the coefficient there is of little use.", "The highest power factor is sought among the dopings of 10¹⁷ to 10²¹ per cm³ that give the coefficient the carriers' own sign, and leave the Fermi level within 0.5 eV of the gap. At 300 K its coefficient is under 100 μV/K in size, so the carriers' own conduction of heat would leave a poor thermoelectric."]}, "run_times": {"this_property": ["r²SCAN+SOC single point with band energies, 4 runs (28 atoms, 64 k-points): from 11 s (bands at 3 k-points) to 31 s (bands at 62 k-points) on 16 vCPUs (AMD EPYC), summing to 82 s.", "r²SCAN+SOC single point with band energies, 2 runs (28 atoms, 64 k-points, bands at 162 k-points): 2.5 to 4.0 min each on 16 vCPUs (Intel Xeon).", "BoltzTraP2, band interpolation and Boltzmann transport, 3 runs (28 atoms, 70 bands): from 3.8 min (202 irreducible k-points) to 12 min (390 irreducible k-points) on 4 vCPUs, summing to 21 min.", "Together these used 3.5 vCPU-hours."]}}